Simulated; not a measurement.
{"material": "amorphous Hf₀.₆Y₀.₄O₁.₈ on 4H-SiC", "family": "amorphous insulators on GaN and silicon carbide", "design": {"channel": "4H-SiC", "host": "Hf", "guest": "Y", "share": 0.4, "nitrogen": 0}, "what": "one cell of amorphous Hf₀.₆Y₀.₄O₁.₈", "formula": "Hf21Y14O63", "method": "Quenched from the melt with the learned potential PET-MAD, which also gave the vibrations, and relaxed with its cell in r²SCAN (our DFT code). The gap with vibrations is from one snapshot, so its difference from the gap at rest is noisy. A gap is at Γ. It passes over one filled level for every 20 anions, and up to as many empty ones that are spread over fewer than ten atoms. The optical permittivity is from r²SCAN in VASP.", "check_against_measurements": {"summary": "Barriers for holes were compared with 18 photoemission values from three groups, mostly of simple oxides on GaN. A change of insulator within one group's values was 0.63 eV off, against 1.03 eV for predicting no change, but among the metal oxides alone it was hardly better than predicting no change. Barriers for electrons failed the same check (1.6 eV off, no better than no change), and oxynitrides, the interface's own dipole and the other properties are unchecked.", "properties": {"barrier for holes": {"bar": "missed, with an error in a change of 0.63 eV, where 0.5 was allowed and predicting no change gives 1.03", "least_change_taken_as_resolved": "0.65 eV"}}, "failed": {"barrier for electrons": "an error in a change of 1.63 eV, against a bar of 0.50 and 1.60 for predicting no change"}}, "known_limit": "Against 12 measured cases on GaN and SiC, ten of this method's conduction edges were within about 0.8 eV, as often high as low. MgO's was about 3 eV too low, and that of an oxide of Al and Ti 1.5 eV too high. So a change in the barrier for electrons between insulators was no better than predicting none.", "caveats": ["By our own rule, a cell is partly crystallised if its cations' strongest Bragg peak is over half a perfect crystal's. Glassy ones have 0.15 to 0.4 of it, and some lie between.", "The hybrid's gaps of these glasses can miss those of real films by about 2 eV either way. Silica's is 9.9 eV against a measured 8.9 (Afanas'ev and Stesmans, 2000), and MgO's barriers on GaN are 2.3 eV for holes and 0.1 for electrons, against a measured 1.2 and 2.8 (Supardan and colleagues, 2019)."], "quench_ps": 13.8, "partly_crystallised": false, "density_g_cm3": 6.99, "optical_permittivity_zz": 3.814, "gap_ev": {"r2scan": 4.444, "hse06": 5.475, "dielectric_dependent_pbe0": 6.335, "dielectric_dependent_pbe0_with_vibrations": 6.132}, "cations": {"Hf": {"anions_around": 5.952, "median_bond_angstrom": 2.092}, "Y": {"anions_around": 6.357, "median_bond_angstrom": 2.287}}, "largest_force_left_ev_angstrom": 0.021, "structure_from_learned_potential": {"lattice_angstrom": [[11.215, 0.0, 0.0], [0.0, 11.215, 0.0], [0.0, 0.0, 11.215]], "sites_fractional": [["O", 0.0875, 0.6184, 0.3694], ["Hf", 0.2291, 0.6382, 0.2191], ["Hf", 0.5106, 0.4025, 0.1479], ["O", 0.4888, 0.3307, 0.3184], ["Hf", 0.8056, 0.421, 0.1649], ["Hf", 0.1021, 0.7147, 0.9811], ["O", 0.914, 0.7737, 0.9725], ["O", 0.3092, 0.4474, 0.5341], ["Y", 0.1007, 0.099, 0.9036], ["O", 0.2888, 0.7374, 0.3578], ["O", 0.9744, 0.3717, 0.5374], ["O", 0.8834, 0.5509, 0.2522], ["O", 0.3754, 0.9087, 0.8291], ["O", 0.2801, 0.7504, 0.0653], ["Y", 0.8614, 0.1761, 0.728], ["Y", 0.4236, 0.9419, 0.4864], ["O", 0.4196, 0.5861, 0.168], ["O", 0.2897, 0.9896, 0.1408], ["O", 0.7051, 0.2528, 0.8219], ["Hf", 0.8326, 0.6028, 0.8825], ["O", 0.2599, 0.6677, 0.837], ["Hf", 0.583, 0.6795, 0.2558], ["O", 0.0301, 0.0397, 0.0727], ["O", 0.1894, 0.5434, 0.038], ["O", 0.8834, 0.4617, 0.7758], ["O", 0.3878, 0.2774, 0.0896], ["O", 0.5449, 0.82, 0.1513], ["O", 0.017, 0.1046, 0.4127], ["O", 0.998, 0.0419, 0.6574], ["Hf", 0.2426, 0.8315, 0.75], ["O", 0.5447, 0.0404, 0.8837], ["Hf", 0.4294, 0.0747, 0.7589], ["O", 0.6399, 0.5204, 0.2067], ["Hf", 0.8929, 0.9319, 0.0551], ["O", 0.7717, 0.3165, 0.3265], ["O", 0.1647, 0.28, 0.9928], ["O", 0.5025, 0.0647, 0.354], ["Y", 0.126, 0.9978, 0.243], ["Hf", 0.2868, 0.5448, 0.6858], ["O", 0.2772, 0.986, 0.6409], ["O", 0.9276, 0.8917, 0.2332], ["Y", 0.8732, 0.9737, 0.4197], ["Hf", 0.3298, 0.3048, 0.9189], ["O", 0.4687, 0.541, 0.699], ["Y", 0.1398, 0.4378, 0.4363], ["Y", 0.0469, 0.4101, 0.8935], ["O", 0.5223, 0.0655, 0.1235], ["Hf", 0.1257, 0.3413, 0.1627], ["O", 0.2275, 0.4596, 0.2606], ["O", 0.0702, 0.7168, 0.1621], ["Y", 0.659, 0.1423, 0.9918], ["Y", 0.6257, 0.1883, 0.4494], ["O", 0.4969, 0.716, 0.9185], ["O", 0.2389, 0.4225, 0.8072], ["O", 0.8598, 0.6728, 0.4827], ["O", 0.8038, 0.17, 0.5385], ["Y", 0.3703, 0.1431, 0.2329], ["Hf", 0.1644, 0.7288, 0.4893], ["O", 0.7892, 0.5354, 0.0291], ["Y", 0.9149, 0.875, 0.7424], ["O", 0.6663, 0.5296, 0.8134], ["O", 0.3037, 0.7232, 0.6102], ["Y", 0.4234, 0.9126, 0.0233], ["O", 0.8743, 0.0171, 0.8737], ["Hf", 0.9277, 0.7044, 0.2999], ["O", 0.1806, 0.1917, 0.2297], ["Hf", 0.6168, 0.9673, 0.2408], ["Hf", 0.9092, 0.259, 0.4174], ["O", 0.4504, 0.4504, 0.9637], ["Hf", 0.5959, 0.3736, 0.7559], ["Hf", 0.1264, 0.0021, 0.5373], ["Hf", 0.6895, 0.7615, 0.4963], ["O", 0.6067, 0.352, 0.5804], ["O", 0.5646, 0.779, 0.623], ["O", 0.0941, 0.8325, 0.6329], ["O", 0.7639, 0.7302, 0.7688], ["Hf", 0.5788, 0.6796, 0.7673], ["O", 0.5107, 0.0785, 0.5975], ["O", 0.7462, 0.7585, 0.2989], ["Y", 0.9262, 0.5394, 0.6093], ["O", 0.287, 0.1373, 0.8565], ["O", 0.1141, 0.8708, 0.8746], ["O", 0.7955, 0.8886, 0.5717], ["O", 0.6556, 0.3153, 0.0927], ["Hf", 0.3669, 0.6093, 0.9823], ["O", 0.257, 0.0222, 0.4067], ["O", 0.0127, 0.241, 0.8129], ["O", 0.0235, 0.3441, 0.3103], ["O", 0.5815, 0.6192, 0.4278], ["O", 0.019, 0.61, 0.8634], ["O", 0.962, 0.3678, 0.0789], ["O", 0.7377, 0.9964, 0.0964], ["Y", 0.4902, 0.4586, 0.4698], ["O", 0.1183, 0.5757, 0.5964], ["O", 0.0667, 0.8696, 0.4178], ["O", 0.4574, 0.2661, 0.7897], ["O", 0.7353, 0.0641, 0.3346], ["O", 0.5706, 0.8496, 0.3875]]}, "structure_after_r2scan": {"lattice_angstrom": [[11.524, -0.405, -0.067], [-0.405, 11.175, 0.179], [-0.067, 0.179, 11.086]], "sites_fractional": [["O", 0.0843, 0.6366, 0.3483], ["Hf", 0.2131, 0.6439, 0.2031], ["Hf", 0.5217, 0.4029, 0.1754], ["O", 0.5056, 0.3081, 0.3385], ["Hf", 0.8111, 0.4226, 0.1657], ["Hf", 0.0686, 0.7101, 0.9467], ["O", 0.8872, 0.7542, 0.9453], ["O", 0.3023, 0.4549, 0.5384], ["Y", 0.1099, 0.097, 0.8553], ["O", 0.292, 0.7272, 0.3443], ["O", 0.9822, 0.3933, 0.5461], ["O", 0.8945, 0.5796, 0.2043], ["O", 0.3464, 0.931, 0.8431], ["O", 0.3379, 0.7126, 0.0901], ["Y", 0.8543, 0.1628, 0.741], ["Y", 0.4428, 0.9057, 0.5089], ["O", 0.4635, 0.5427, 0.2805], ["O", 0.2989, 0.9634, 0.1282], ["O", 0.7168, 0.2411, 0.8379], ["Hf", 0.8066, 0.588, 0.866], ["O", 0.22, 0.6894, 0.8274], ["Hf", 0.5952, 0.6679, 0.2713], ["O", 0.0231, 0.0297, 0.0291], ["O", 0.1556, 0.5665, 0.0186], ["O", 0.8022, 0.4611, 0.732], ["O", 0.4174, 0.2619, 0.0972], ["O", 0.5721, 0.8051, 0.151], ["O", 0.9947, 0.1044, 0.4416], ["O", 0.0027, 0.0498, 0.6847], ["Hf", 0.227, 0.8543, 0.7414], ["O", 0.5372, 0.0379, 0.8924], ["Hf", 0.4233, 0.0951, 0.7774], ["O", 0.6654, 0.5343, 0.1825], ["Hf", 0.8728, 0.931, 0.0249], ["O", 0.8048, 0.3361, 0.3284], ["O", 0.1826, 0.317, 0.01], ["O", 0.496, 0.0388, 0.3651], ["Y", 0.123, 0.9579, 0.1864], ["Hf", 0.2908, 0.5725, 0.6685], ["O", 0.2305, 0.0372, 0.6773], ["O", 0.9249, 0.8748, 0.1931], ["Y", 0.8731, 0.9704, 0.3681], ["Hf", 0.347, 0.3224, 0.9393], ["O", 0.4683, 0.5759, 0.6552], ["Y", 0.1412, 0.4617, 0.4351], ["Y", 0.0241, 0.4047, 0.9379], ["O", 0.5244, 0.0433, 0.1328], ["Hf", 0.1293, 0.3066, 0.1877], ["O", 0.2134, 0.4633, 0.2442], ["O", 0.1013, 0.76, 0.1214], ["Y", 0.6459, 0.1504, 0.0082], ["Y", 0.61, 0.183, 0.4682], ["O", 0.4634, 0.7201, 0.8794], ["O", 0.2945, 0.4683, 0.8222], ["O", 0.8755, 0.6695, 0.4783], ["O", 0.7878, 0.1986, 0.5615], ["Y", 0.3777, 0.1154, 0.2288], ["Hf", 0.1728, 0.7635, 0.4632], ["O", 0.8443, 0.4663, 0.9849], ["Y", 0.9089, 0.8691, 0.7247], ["O", 0.6318, 0.5372, 0.8472], ["O", 0.3099, 0.7608, 0.6096], ["Y", 0.4377, 0.8917, 0.0225], ["O", 0.8356, 0.9893, 0.8518], ["Hf", 0.9282, 0.7148, 0.3018], ["O", 0.188, 0.1474, 0.2325], ["Hf", 0.6155, 0.9558, 0.2561], ["Hf", 0.91, 0.2659, 0.4435], ["O", 0.4267, 0.4777, 0.0273], ["Hf", 0.6363, 0.3718, 0.7586], ["Hf", 0.1112, 0.0122, 0.5408], ["Hf", 0.712, 0.7582, 0.5098], ["O", 0.5877, 0.3444, 0.5905], ["O", 0.5804, 0.8116, 0.6242], ["O", 0.0832, 0.843, 0.6145], ["O", 0.7619, 0.7063, 0.7122], ["Hf", 0.5692, 0.6838, 0.751], ["O", 0.4908, 0.0751, 0.6127], ["O", 0.7619, 0.7891, 0.3249], ["Y", 0.9369, 0.555, 0.62], ["O", 0.2888, 0.1678, 0.866], ["O", 0.0882, 0.871, 0.8545], ["O", 0.8249, 0.9009, 0.5479], ["O", 0.6608, 0.3185, 0.1112], ["Hf", 0.3353, 0.6056, 0.9532], ["O", 0.2515, 0.9441, 0.4569], ["O", 0.0031, 0.25, 0.8304], ["O", 0.0597, 0.3101, 0.3509], ["O", 0.6299, 0.6029, 0.4481], ["O", 0.986, 0.5923, 0.8218], ["O", 0.9705, 0.3368, 0.1217], ["O", 0.7476, 0.0104, 0.1031], ["Y", 0.4872, 0.4632, 0.4728], ["O", 0.1339, 0.6025, 0.5815], ["O", 0.0495, 0.8687, 0.3806], ["O", 0.4861, 0.2811, 0.8294], ["O", 0.7248, 0.0708, 0.3483], ["O", 0.5682, 0.8222, 0.3907]]}, "run_times": ["r²SCAN and HSE06 on the channel's crystal in our DFT code (8 atoms): 8 s on 16 vCPUs (Intel Xeon).", "melt, quench and vibrations of the glass with PET-MAD, 6 runs (98 atoms): 840 to 2,574 s each on 4 vCPUs (AMD EPYC, Intel Xeon).", "r²SCAN relaxation of the glass in our DFT code, 6 runs (98 atoms): 110 to 1,325 s each on 16 vCPUs (AMD EPYC, Intel Xeon).", "levels of the glass in our DFT code, once with HSE06 and twice with dielectric-dependent PBE0, 6 runs (98 atoms): 412 to 1,794 s each on 16 vCPUs (AMD EPYC, Intel Xeon).", "melt and quench of the insulator on the channel with PET-MAD, 10 runs (278 atoms): 1,078 to 1,983 s each on 16 vCPUs (AMD EPYC).", "r²SCAN relaxation of the stack in our DFT code, 10 runs (374 atoms): 321 to 508 s each on 16 vCPUs (Intel Xeon)."]}